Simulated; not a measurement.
{"material": "amorphous Si₆₃N₂₇C₁₀ at 2.537 g/cm³", "nominal_atomic_percent": {"C": 10.0, "N": 27.0, "Si": 63.0}, "how_its_cells_were_made": "Learned potentials (NEPs) cooled 6 melts of about 100 atoms (starting temperature 3400 to 3900 K) at 7.4 to 8.5 K/ps, at the stated density. Of several coolings of each, the amorphous one of lowest energy was annealed by the learned potential PET-MAD. The amorphous ones were 2 from NEP89 and 4 from the NEP fitted to PBEsol. VASP, in r²SCAN+rVV10 without spin, then relaxed each glass's atoms at 0 K. Springs hindered gas molecules from forming while it was hot. The density is an input. So fast a quench leaves far more dangling bonds than a real film has, and the composition may really crystallise or unmix.", "cell": "Number 5 of 6. One cell's values scatter about the glass's.", "atoms_in_the_cell": {"C": 10, "N": 26, "Si": 61}, "structure": {"method": "A learned potential's quench, last relaxed in r²SCAN+rVV10 by our DFT code.", "cubic_cell_side_angstrom": 11.288, "positions_angstrom": {"C": [[7.79, 7.5, 10.94], [6.32, 4.34, 6.63], [7.83, 6.96, 6.1], [8.06, 2.87, 8.84], [2.58, 2.83, 3.99], [10.78, 2.68, 4.44], [9.48, 4.46, 6.81], [5.14, 2.18, 8.89], [2.91, 11.24, 8.74], [10.71, 10.85, 4.61]], "N": [[6.16, 4.53, 10.51], [11.23, 2.87, 8.54], [6.19, 9.47, 6.38], [0.76, 4.99, 3.35], [9.48, 5.33, 4.17], [2.3, 11.18, 4.38], [3.74, 1.59, 6.35], [4.99, 11.23, 4.69], [6.52, 1.48, 6.53], [8.09, 2.85, 4.8], [5.32, 2.84, 4.35], [1.05, 1.42, 6.33], [6.2, 9.16, 3.51], [7.83, 5.78, 8.69], [4.7, 7.03, 6.31], [7.84, 11.18, 4.82], [0.82, 1.37, 2.41], [8.88, 4.82, 11.03], [6.76, 5.22, 3.94], [2.46, 2.9, 8.34], [6.35, 8.1, 8.42], [9.48, 1.46, 6.71], [1.23, 4.17, 6.14], [10.28, 6.41, 1.57], [10.03, 3.68, 1.92], [7.89, 7.12, 2.86]], "Si": [[10.8, 1.17, 5.58], [3.42, 9.48, 8.46], [0.44, 7.4, 1.55], [5.16, 1.47, 5.43], [10.5, 5.96, 7.36], [3.16, 9.32, 1.18], [6.04, 6.06, 0.18], [3.28, 4.63, 8.3], [4.61, 5.22, 6.39], [10.56, 2.2, 2.64], [1.95, 0.35, 10.23], [1.46, 5.7, 7.0], [5.73, 9.72, 8.09], [10.43, 5.15, 2.74], [4.01, 4.04, 4.27], [2.75, 3.78, 0.23], [1.66, 6.5, 3.33], [4.56, 8.58, 3.05], [3.6, 1.49, 8.07], [9.29, 7.95, 7.05], [9.36, 10.94, 11.05], [3.92, 6.18, 2.83], [2.4, 2.14, 2.2], [9.61, 2.88, 7.84], [2.79, 8.01, 10.42], [7.71, 8.8, 2.68], [6.47, 2.77, 7.72], [9.07, 0.65, 1.85], [8.01, 1.34, 10.0], [10.58, 8.92, 5.2], [7.33, 1.85, 0.92], [9.04, 10.55, 3.71], [6.65, 3.78, 4.85], [0.86, 11.12, 3.38], [1.32, 7.56, 5.45], [7.1, 5.63, 2.26], [6.37, 10.25, 4.86], [9.5, 3.84, 5.05], [6.25, 7.77, 6.66], [1.29, 2.64, 9.78], [2.43, 1.38, 5.26], [3.36, 8.32, 6.36], [3.45, 0.36, 0.91], [8.08, 6.34, 4.38], [7.76, 4.46, 9.78], [3.63, 10.09, 4.65], [0.22, 10.1, 10.8], [0.38, 7.72, 10.48], [7.82, 5.34, 7.04], [5.98, 0.46, 9.41], [1.09, 2.86, 7.24], [0.85, 9.6, 1.7], [9.44, 6.47, 0.04], [8.47, 3.96, 1.24], [4.71, 3.65, 10.04], [3.64, 6.14, 0.44], [7.62, 9.32, 0.4], [7.79, 7.47, 9.07], [1.03, 3.71, 4.45], [8.03, 1.35, 5.71], [5.73, 0.09, 0.39]]}}, "density": {"method": "It's an input.", "g_per_cm3": 2.54}, "pressure": {"method": "The static pressure at that density, in r²SCAN+rVV10 by our DFT code.", "known_error": "It was within 1.5 GPa of VASP's in 19 films. It depends on the quench, and isn't a prediction of a deposited film's stress.", "gpa": -1.5}, "thermal_conductivity": {"method": "Calculated by the harmonic theory of Allen and Feldman, in r²SCAN+rVV10 without spin, by our plane-wave PAW DFT code. That relaxed the cell's atoms again at its volume, to 0.003 eV/Å, and found its force constants by perturbation theory, at 500 eV and the k-point (¼, ¼, ¼). They were interpolated to 4×4×4 wavevectors. The long-ranged forces of the Born charges are left out in this cell, where the filled and empty levels at that k-point, which may be a defect's, lie within 0.5 eV, and the levels there are smeared by 0.05 eV. A mode's diffusivity sums its couplings to the others by the heat flux, and we gave that sum's delta function a Gaussian's standard deviation of 1.5 meV, which is four spacings of the lower half of the modes. The modes have Bose–Einstein statistics, and the structure is frozen at every temperature. Anharmonicity, the long free paths of sound waves, any electrons' heat and a film's interfaces are left out.", "known_error": "It failed its check, and can read far too low. For 17 films of silicon nitride, silicon and carbon at room temperature, it gave a median 0.7 of the measured value, and 0.4 to 1.0 for eight in ten. It told them apart no better than one constant does. Hydrogenated silicon came out at a third of the measured value, and a bulk diamond-like carbon at under a tenth. Three carbon films read 0.8 to 1.5 at room temperature, and 0.4 to 0.9 at 100 K.", "cautions": ["Some of these results are doubtful; see the notes after them."], "at_300_k_w_per_m_k": 0.826, "along_x_y_and_z_at_300_k_w_per_m_k": [0.91, 0.834, 0.733], "by_temperature_w_per_m_k": {"100 K": 0.389, "150 K": 0.572, "200 K": 0.693, "250 K": 0.772, "300 K": 0.826, "400 K": 0.891, "500 K": 0.927, "600 K": 0.948}, "notes_on_the_results": {"cautions": ["In this cell, halving or doubling the Gaussian changes the value at 100 K by 15%."]}}, "run_times": ["r²SCAN+rVV10 relaxation, perturbation theory and Allen–Feldman sums in our DFT code (97 atoms): 542 s on 16 vCPUs (AMD EPYC)."]}